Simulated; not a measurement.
{"formula": "K6InF12", "space_group": "R-3", "property": "band gap and magnetic moments under pressure", "method": {"name": "r²SCAN, from cells of slightly less and more volume with the shape and atoms relaxed, at 0 K", "program": "dft", "known_error": "In our tests of r²SCAN on nine mostly stiff crystals without moments, the gap's dE/d ln V was on average 1.0 eV from the measured one and its dE/dP 7 meV per GPa, though a soft crystal's error per GPa can be many times that, and those tests say nothing of a magnet's slopes."}, "notes": ["The remaining notes are on the crystal's structure and ground state.", "Where the moments lie on non-metals, the gap in r²SCAN can be far narrower than a hybrid functional's.", "r²SCAN can choose the wrong magnetic order, or give one to a crystal that really has none."], "caution": "Some of these results are doubtful; see the notes after them.", "values": {"gap_slope_with_pressure_meV_per_GPa": 1.5, "gap_slope_with_log_volume_eV": -0.04, "least_direct_gap_slope_with_log_volume_eV": 0.0, "log_moment_slope_with_log_volume": 0.02, "hydrostatic_bulk_modulus_GPa": 28.1}, "structure": {"cell": {"a": 11.059, "c": 10.243}, "sites": [["K", "18f", 0.0576, 0.4818, 0.3231], ["In", "3a", 0, 0, 0], ["F", "18f", 0.0385, 0.1757, 0.8914], ["F", "18f", 0.0697, 0.4928, 0.0546]], "relaxed_in": "r²SCAN", "starting_structure": "a calculated one from the Alexandria database"}, "ground_state": {"method": "r²SCAN", "program": "dft", "energy_above_hull_meV_per_atom": 36, "band_gap_eV": 1.71, "magnetic_order": "ferromagnetic", "kind_of_order_is_decided_in_this_method": false}, "notes_on_the_results": {"notes": ["With 2% less and more volume (steps of 0.02 in ln V), and the shape and atoms relaxed, in the same magnetic order, the pressure changes by +0.60 and −0.53 GPa, which is a bulk modulus of 28.1 GPa. Each 1% of volume changes a by 0.29% and c by 0.41%.", "The r²SCAN gap changes by +4 meV when squeezed and by +2 meV when stretched, so dE/d ln V is −0.04 eV and dE/dP is 1.5 meV per GPa. The two sides differ, so that slope is rough.", "The least direct gap changes by +3 meV when squeezed and by +3 meV when stretched, so its dE/d ln V is 0.00 eV and its dE/dP is 0.2 meV per GPa. The two sides differ, so that slope is rough.", "The integral of the spin density's size, which is 0.17 μB per atom, changes by −0.05% when squeezed and by +0.05% when stretched, so d ln m/d ln V is 0.02. The net moment doesn't change.", "A slope of under 1 eV in the volume is within the method's error, so even its sign is unsure.", "The remaining notes are on the crystal's structure and ground state.", "The magnetic order is undecided, since the lowest states are too close to rank with confidence."]}, "run_times": {"this_property": ["r²SCAN relaxation in a fixed cell, 5 runs (19 atoms, 5×5×5 k-mesh, spin-polarised): from 19 s (3 steps) to 38 s (4 steps) on 16 vCPUs (Intel Xeon), summing to 2.2 min.", "r²SCAN single point with band energies, 3 runs (19 atoms, 5×5×5 k-mesh, spin-polarised): from 15 s (bands at 17 k-points) to 21 s (bands at 30 k-points) on 16 vCPUs (Intel Xeon), summing to 56 s.", "Together these used 50 vCPU-minutes."]}}